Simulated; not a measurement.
{"property": "energy of a planar fault", "host": "TiAl", "host_structure": "L1₀", "fault": "superlattice intrinsic stacking fault on (1 1 1), with a shift of 1/6[1 1 -2]", "condition": "+2% of biaxial strain", "series": ["The superlattice intrinsic stacking fault on (1 1 1), with a shift of 1/6[1 1 -2] in L1₀ TiAl, by biaxial strain"], "definition": "The energy is the excess over the perfect crystal, for each unit of the fault's area. The strain lies in the fault's plane, and the crystal is free along the normal.", "method": "r²SCAN, with plane waves and PAW, in a periodic cell of 20 atoms with no vacuum, and one fault in its 23 Å. Its structure was searched for in the unstrained neutral crystal. The learned potential PET-MAD relaxed 4 shaken starts, and 4 in cells doubled in the plane. r²SCAN relaxed the ideal structure, the potential's lowest and a shake of the best, with the atoms and the cell's third vector free. No atom was added or removed. The best was then shaken and relaxed again with the biaxial strain, so a quite different form that this favours would be missed. The plane waves faded out smoothly about a cutoff of 360 eV, with Gaussian smearing of 0.2 eV, and energies are taken to zero width. It was relaxed on 14×8×2 k-points, and its energy is on 28×16×4. The DFT code's search for lower electronic states ran on each final structure, and included magnetic ones. PBEsol, RPBE and LDA repeated it as single points on r²SCAN's structures, at 330, 330 and 330 eV. The structures were scaled by 0.994 for PBEsol, 1.012 for RPBE and 0.984 for LDA, which brings the pure host to that functional's own volume. There is no spin–orbit coupling, and no vibration or temperature. Neighbours are listed out to 3.43 Å, or to 1.22 times the nearest one's distance if that is more.", "known_errors": "This method missed its check against measurements. On 15 faults in eight ordered metals the median error was 41% (57 mJ/m²), 13 were too high, seven of them twofold or more, and only 52 of 75 pairs were in the right order. Cells half as long again moved 14 faults' energies by 1.2 mJ/m² (0.5%) on average, and at most by 9 (2.5%). A search with about three times the starts changed none of 19 boundaries drawn at random. A metal's expansion is an estimate, corrected by the finer mesh's stress and a guessed stiffness, and can differ by 0.05 Å from its relaxed structure's. The effect of strain or of carriers hasn't been checked against measurements.", "fault_energy_mJ_per_m2": {"r2SCAN": 178, "PBEsol": 139, "RPBE": 151, "LDA": 136}, "agreement": "The methods agree on the sign. They span 42, or 28% of their mean size.", "at_the_fault_r2SCAN": {"energy_for_each_cell_of_the_plane_meV": 160.5, "area_of_that_cell_ang2": 14.46, "on_the_coarser_mesh_mJ_per_m2": 175, "expansion_along_the_normal_ang": -0.04, "nearest_inequivalent_atoms": [{"element": "Ti", "height_ang": -3.46, "neighbours_ang": "1 Ti at 2.773, 1 Ti at 2.785, 2 Al at 2.853, 2 Al at 2.867, 2 Ti at 2.869, 2 Al at 2.890, 2 Al at 2.909", "bader_charge_e": 0.72}, {"element": "Ti", "height_ang": -1.18, "neighbours_ang": "1 Ti at 2.785, 1 Ti at 2.813, 2 Al at 2.827, 2 Al at 2.848, 2 Ti at 2.869, 2 Al at 2.886, 2 Al at 2.913", "bader_charge_e": 0.72}, {"element": "Al", "height_ang": 1.11, "neighbours_ang": "1 Al at 2.771, 1 Al at 2.798, 2 Ti at 2.848, 2 Ti at 2.867, 2 Al at 2.869, 2 Ti at 2.886, 2 Ti at 2.913", "bader_charge_e": -0.76}, {"element": "Ti", "height_ang": 1.14, "neighbours_ang": "1 Ti at 2.785, 1 Ti at 2.813, 2 Al at 2.827, 2 Al at 2.848, 2 Ti at 2.869, 2 Al at 2.886, 2 Al at 2.913", "bader_charge_e": 0.72}, {"element": "Al", "height_ang": 3.4, "neighbours_ang": "1 Al at 2.798, 1 Al at 2.814, 2 Ti at 2.827, 2 Ti at 2.858, 2 Al at 2.869, 2 Ti at 2.890, 2 Ti at 2.909", "bader_charge_e": -0.68}, {"element": "Ti", "height_ang": 3.42, "neighbours_ang": "1 Ti at 2.773, 1 Ti at 2.785, 2 Al at 2.853, 2 Al at 2.867, 2 Ti at 2.869, 2 Al at 2.890, 2 Al at 2.909", "bader_charge_e": 0.72}]}, "perfect_crystal_r2SCAN": {"space_group": "P4/mmm (123)", "unstrained_cell_to_which_the_indices_refer": {"a_ang": 3.977, "b_ang": 3.977, "c_ang": 4.062, "alpha": 90.0, "beta": 90.0, "gamma": 90.0}, "bulk_modulus_at_fixed_shape_and_sites_GPa": 121, "stress_xx_yy_zz_GPa_tension_positive": [4.8, 5.6, 0.0], "atoms": [{"element": "Ti", "neighbours_ang": "2 Ti at 2.807, 4 Al at 2.852, 2 Ti at 2.869, 4 Al at 2.899", "bader_charge_e": 0.76}, {"element": "Al", "neighbours_ang": "2 Al at 2.807, 4 Ti at 2.852, 2 Al at 2.869, 4 Ti at 2.899", "bader_charge_e": -0.76}]}, "structure_r2SCAN": {"space_group": "P2/m (10)", "cell_ang": [[2.869, 0.0, 0.0], [0.0, 5.04, 0.0], [0.0, 2.251, 22.901]], "atoms_ang": ["Ti 0.001 3.443 1.168", "Al 1.435 0.923 1.168", "Ti 0.001 1.822 3.459", "Al 1.435 4.346 3.464", "Ti 0.001 5.255 5.763", "Al 1.435 2.740 5.749", "Ti 0.001 3.665 8.035", "Al 1.435 1.133 8.059", "Ti 0.001 2.060 10.312", "Al 1.435 4.565 10.348", "Ti 0.001 3.650 12.632", "Al 1.435 6.186 12.596", "Ti 0.001 2.046 14.909", "Al 1.435 4.577 14.885", "Ti 0.001 5.495 17.181", "Al 1.435 2.970 17.195", "Ti 0.001 3.889 19.485", "Al 1.435 6.404 19.480", "Ti 0.001 2.267 21.776", "Al 1.435 4.788 21.776"]}, "notes_on_the_results": {"doubts": ["For 2 of the structures r²SCAN's search found a state with moments on most atoms of an element, of up to 0.7 μB, and up to 4.5 meV an atom lower. The host isn't a magnet, so that was taken as the functional's error, and the state without spin is given."]}, "run_times": ["r²SCAN relaxation of the perfect crystal, in the DFT code (2 atoms): 26 s on 8 vCPUs (AMD EPYC).", "a search of a boundary's structures on the learned potential PET-MAD (20 atoms): 29 s on 16 vCPUs (Intel Xeon).", "r²SCAN relaxation of a fault, with single points of it and of the perfect crystal, in the DFT code (20 atoms): 1,190 s on 16 vCPUs (AMD EPYC).", "r²SCAN relaxation of a fault under its strain or carriers, with single points of it and of the perfect crystal, in the DFT code (20 atoms): 3,124 s on 16 vCPUs (Intel Xeon).", "PBEsol search for the perfect crystal's volume, in the DFT code (2 atoms): 9 s on 8 vCPUs (AMD EPYC).", "PBEsol single points on r²SCAN's structures, in the DFT code (20 atoms): 372 s on 16 vCPUs (Intel Xeon).", "RPBE search for the perfect crystal's volume, in the DFT code (2 atoms): 12 s on 8 vCPUs (AMD EPYC).", "RPBE single points on r²SCAN's structures, in the DFT code (20 atoms): 869 s on 16 vCPUs (Intel Xeon).", "LDA search for the perfect crystal's volume, in the DFT code (2 atoms): 6 s on 8 vCPUs (AMD EPYC).", "LDA single points on r²SCAN's structures, in the DFT code (20 atoms): 187 s on 16 vCPUs (Intel Xeon)."]}